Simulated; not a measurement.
{"formula": "ZrTeO5", "space_group": "C2/c", "property": "relaxed structure and formation energy", "method": {"name": "r²SCAN", "program": "our DFT code", "known_error": "On oxides and halides in our tests, it missed measured formation enthalpies by 0.07 eV per atom and volumes by 1% on average. Its competing phases and elements may have used one too. Put on one zero, their energies agreed within 0.13 meV per atom in nine of ten, but about one magnetic run in fifty ended in another state."}, "notes": ["A learned potential took the relaxation's first steps, and DFT finished it. No distortion of lower symmetry was looked for, except any that an order of spins or orbitals brings, so the crystal may be unstable against one.", "The values with spin–orbit coupling rest on a further run, with no atom moved. All the others leave it out. In our tests on six compounds, our DFT code and VASP differed by 0.01 eV per atom on average in the coupling's effect on the formation energy.", "The hull is built from a list of measured and predicted phases of these elements, in the same method. Most of those were relaxed by a learned potential and then loosely by DFT, which in a few left the potential's cell as it was.", "In our tests the cohesive energies of 22 transition metals missed by 0.4 eV per atom on average, and a compound carries its elements' errors in proportion.", "A label such as O1 counts that element's sites, in the structure's order.", "Our list of phases has no other structure of this formula, so none was compared.", "The gap in r²SCAN is typically 20 to 30% too narrow, by our tests."], "values": {"formation_energy_eV_per_atom": -2.167, "energy_above_hull_meV_per_atom": 0, "cohesive_energy_eV_per_atom": 5.33, "band_gap_eV": 2.56, "gap_is_direct": false, "least_direct_gap_eV": 2.99, "density_g_per_cm3": 5.61, "volume_Å3_per_atom": 12.65, "magnetic_order": "none", "formation_energy_with_spin_orbit_eV_per_atom": -2.157, "band_gap_with_spin_orbit_eV": 2.57, "least_direct_gap_with_spin_orbit_eV": 3.0, "dimensions_of_bonding": 3, "is_polar": false, "nearest_neighbours_Å": {"Te–O": 1.86, "Zr–O": 2.0}, "neighbours": {"Zr": "7 O at 2.00 to 2.36 Å [distorted ZrO₇ pentagonal bipyramid]", "Te": "6 O (2 at 1.86, 2 at 1.91 and 2 at 1.95 Å) [TeO₆ octahedron, angles 80 to 100°]", "O1": "2 Te at 1.95 Å (142° apart) and 1 Zr at 2.25 Å", "O2": "1 Te at 1.91 Å and 2 Zr at 2.13 and 2.36 Å", "O3": "1 Te at 1.86 Å and 1 Zr at 2.00 Å (Te–O–Zr 177°)"}, "shortest_distances_of_other_pairs_Å": {"Zr–Zr": 3.71}, "lowest_mixture_of_other_formulas": [{"formula": "TeO3", "space_group": "R-3c", "share_of_atoms": 0.571, "formation_energy_eV_per_atom": -0.932, "structure_is_from": "the Materials Project"}, {"formula": "ZrO2", "space_group": "P2_1/c", "share_of_atoms": 0.429, "formation_energy_eV_per_atom": -3.742, "structure_is_from": "the Materials Project"}], "energy_above_that_mixture_meV_per_atom": -31}, "structure": {"cell": {"a": 8.547, "b": 6.223, "c": 7.372, "beta": 115.44}, "sites": [["Zr", "4e", 0, 0.4632, 0.25], ["Te", "4a", 0, 0, 0], ["O", "4e", 0, 0.1014, 0.25], ["O", "8f", 0.012, 0.3028, 0.9667], ["O", "8f", 0.2407, 0.0226, 0.6251]], "relaxed_in": "r²SCAN", "before_relaxation": {"source": "a guess, made by putting other elements into another crystal's structure, and relaxing or resizing it with learned potentials", "space_group": "C2/c", "cell": {"a": 8.556, "b": 6.241, "c": 7.402, "beta": 115.49}, "sites": [["Zr", "4e", 0, 0.4639, 0.25], ["Te", "4a", 0, 0, 0], ["O", "4e", 0, 0.104, 0.25], ["O", "8f", 0.0123, 0.3039, 0.9662], ["O", "8f", 0.2411, 0.0235, 0.6256]]}}, "notes_on_the_results": {"notes": ["Through its 7 O, Zr shares edges with 2 Zr and 2 Te, and corners with 4 Te. Through its 6 O, Te shares edges with 2 Zr, and corners with 4 Zr and 2 Te (Te–O–Te 142°).", "The formation energy is relative to ω-Zr (lower in r²SCAN than its usual form), trigonal Te and O₂ molecules.", "The relaxed crystal is itself among the listed phases, one built by analogy with a form of HfTeO₅.", "No moments survive from a start with parallel spins.", "The band gap is indirect, from Γ to the zone-boundary point k = (1, 0, 0). The least direct gap lies at the zone-boundary point k = (1, 0, 0). Here k is in the reciprocal axes of the conventional cell."]}, "run_times": {"relaxation_and_ground_state": ["The learned potential PET-MAD, first guess at the structure, which DFT may not use (14 atoms): 13 s on 4 vCPUs (AMD EPYC).", "Our DFT code, r²SCAN single point, 2 runs (14 atoms): 9 s (45 k-points) and 12 s (63 k-points, spin-polarised) on 4 vCPUs (AMD EPYC).", "Our DFT code, r²SCAN single point (14 atoms, 245 k-points): 6 s on 16 vCPUs (AMD EPYC).", "Our DFT code, r²SCAN relaxation (14 atoms, 63 k-points, 7 steps): 8 s on 16 vCPUs (AMD EPYC).", "Our DFT code, r²SCAN single point with band energies (14 atoms, 63 k-points, bands at 107 k-points): 8 s on 16 vCPUs (AMD EPYC).", "Our DFT code, r²SCAN single point with band energies (14 atoms, 63 k-points, bands at 10 k-points): 12 s on 4 vCPUs (AMD EPYC).", "Our DFT code, r²SCAN+SOC single point with band energies (14 atoms, 45 k-points, bands at 12 k-points): 10 s on 16 vCPUs (AMD EPYC).", "Together these used 12 vCPU-minutes."]}}